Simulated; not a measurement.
{"formula": "Ba8Mg2Ag", "space_group": "C2/m", "property": "orbital make-up of the electronic states", "method": {"name": "r²SCAN, with Löwdin's projections of the states", "program": "our DFT code", "known_error": "In our tests on 61 crystals, our DFT code and VASP agreed within 0.05 eV on a centre and 1 point on a share nine times in ten, but another choice of orbitals often changes a share by 10 to 60% of itself, and typically moves a centre by 0.1 eV, or by 0.3 for an early metal's d and 0.7 for a metal's p."}, "notes": ["Our DFT code projects the states on free atoms' orbitals, made orthogonal by Löwdin's method, and our own script averages over energy, so counts and shares are approximate.", "The remaining notes are on the crystal's structure and ground state.", "r²SCAN can give a metal moments that are too large, or that the real one lacks, and can choose the wrong order."], "caution": "Some of these results are doubtful; see the notes after them.", "structure": {"cell": {"a": 22.005, "b": 6.227, "c": 8.287, "beta": 106.89}, "sites": [["Ba", "4i", 0.0924, 0, 0.4214], ["Ba", "4i", 0.1498, 0, 0.9531], ["Ba", "4i", 0.2908, 0, 0.7064], ["Ba", "4i", 0.4768, 0, 0.2083], ["Mg", "4i", 0.3159, 0, 0.2784], ["Ag", "2a", 0, 0, 0]], "relaxed_in": "r²SCAN", "starting_structure": "a calculated one from the Alexandria database"}, "values": {"filled_shells": null, "shares_at_the_fermi_level_percent": null}, "ground_state": {"method": "r²SCAN", "program": "our DFT code", "energy_above_hull_meV_per_atom": 31, "magnetic_order": "ferromagnetic", "kind_of_order_is_decided_in_this_method": false}, "notes_on_the_results": {"notes": ["A run for this analysis departs from the ground state's: a moment differs by 3.41 μB. So one of the two isn't converged, or they are in different states. For that reason its figures, which follow, don't count as the crystal's values. Filled states per atom, of the shells that this analysis covers, with their centre, and in brackets their mean energies around the 10% and the 90% mark: Ba 5p, 6.0 electrons at −14.60 eV (−14.85 to −14.37); Ag 4d, 9.9 electrons at −4.64 eV (−4.70 to −4.58). Energies are from the Fermi level, and states are counted down to −12 eV, or −17 for Ba 5p. A shell may have gaps between its marks, and a little weight in a distant band can pull either one far out.", "A run for this analysis departs from the ground state's: a moment differs by 3.41 μB. So one of the two isn't converged, or they are in different states. For that reason its figures, which follow, don't count as the crystal's values. States at the Fermi level, per eV and per atom of each element: Ba 5d 0.924 and Ag 4d 0.027. So the states there are 78% Ba 5d and 22% in other orbitals. The d shell of Ba is wide enough to take in part of its neighbours' states, so its share can be too high. All the states, of both spins, per eV and atom: 0.864 at the Fermi level. Below it they average 1.182 over 0.3 eV and 0.882 over 1.5 eV, and above it 0.976 and 1.435. Within 1.5 eV of the Fermi level, and averaged over about 0.1 eV, that density is highest (2.01) at +1.40 eV. It is lowest (0.45) at the lower end of that range.", "The remaining notes are on the crystal's structure and ground state.", "The magnetic order is undecided, since a rougher run with opposed spins, which are slight within the atomic spheres, ended near or below parallel spins and wasn't followed up."]}, "run_times": {"this_property": ["Our DFT code, r²SCAN single point with density of states, 2 runs (11 atoms, 180 k-points, 1,089-point k-mesh for the density of states, spin-polarised): 17 to 18 min each on 16 vCPUs (AMD EPYC).", "Our DFT code, r²SCAN single point with density of states, 2 runs (11 atoms, 567 k-points, 1,089-point k-mesh for the density of states, spin-polarised): 13 to 14 min each on 32 vCPUs (AMD EPYC).", "Together these used 23 vCPU-hours.", "Of these, the runs added for the analysis of the shells (methods run: r²SCAN) used 12 vCPU-hours.", "Of these, the runs added for the analysis of the Fermi level (methods run: r²SCAN) used 11 vCPU-hours.", "A calculation may also rest on runs that weren't added for it."]}}